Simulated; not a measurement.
{"formula": "MgPt6Al8", "space_group": "R-3", "property": "Bader charges", "method": {"name": "r²SCAN, with Bader's analysis of the density", "program": "our DFT code", "known_error": "In our tests on over 100 crystals, our DFT code's and VASP's mean charges of an element differed by 0.01 e in the median, and by about 0.3 e at most, in perchlorates, where our DFT code's match a calculation with all the electrons."}, "notes": ["A Bader charge is not an oxidation state: in a salt it's usually smaller, and in an alloy it also counts how the atoms share the space.", "Our own script averages the atoms' charges, and gives any maximum of the density on a bond between two like atoms of a non-metal or metalloid to those atoms.", "Electrons between the atoms, as in an electride, count as an atom's unless the density has a maximum there.", "The values leave out spin–orbit coupling."], "values": {"mean_charges_e": {"Mg": 1.62, "Pt": -3.0, "Al": 2.05}, "mean_basin_volumes_Å3": {"Mg": 5.2, "Pt": 31.2, "Al": 6.3}}, "structure": {"cell": {"a": 7.342, "c": 15.582}, "sites": [["Mg", "3a", 0, 0, 0], ["Pt", "18f", 0.0005, 0.3406, 0.9436], ["Al", "6c", 0, 0, 0.3335], ["Al", "18f", 0.0005, 0.3305, 0.1171]], "relaxed_in": "r²SCAN", "starting_structure": "a calculated one from the Alexandria database"}, "ground_state": {"method": "r²SCAN", "program": "our DFT code", "energy_above_hull_meV_per_atom": 6, "magnetic_order": "none"}, "run_times": {"this_property": ["Our DFT code, r²SCAN single point with Bader charges (15 atoms, 448 k-points): 17 s on 16 vCPUs (AMD EPYC)."]}}